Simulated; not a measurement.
{"formula": "Zr2NiRuSb2", "space_group": "I-42d", "property": "Seebeck coefficient against doping and temperature", "of": {"carriers": "electrons"}, "method": {"name": "Boltzmann equation at a constant relaxation time, on r²SCAN's bands with spin–orbit coupling", "program": "The DFT code and BoltzTraP2 26.3.1", "known_error": "In our tests on 18 doped crystals with gaps under 1 eV in r²SCAN, it missed 76 measured coefficients by 24 μV/K in the median, and nine in ten by under 100."}, "notes": ["In an intermetallic compound of a transition metal, HSE06 can make the gap far too wide.", "The undoped values hang on the gap, and the coefficient above all on the assumption that electrons and holes have the same relaxation time. At 300 K they hold only for a perfect crystal, since a real one's defects can outnumber so few carriers.", "Each mass is that of one parabolic band with as many electrons and the same conductivity or Seebeck coefficient. Those are of the electrons alone, and count the undoped crystal's own among them.", "The values without an axis are for grains of all orientations side by side.", "While one sign of carrier conducts, the coefficient depends on how the relaxation time changes with energy, and not on its length. The second set of values has scattering in proportion to the density of states, which in doped crystals missed measurements by more, nearly always falling short, and sometimes had the wrong sign.", "The highest power factor is sought among the dopings of 10¹⁷ to 10²¹ per cm³ that give the coefficient the carriers' own sign, and leave the Fermi level within 0.5 eV of the gap.", "Doping only moves the Fermi level in the static crystal's bands, which is crude at 10²¹ per cm³. Phonon drag and polarons are left out, and whether the crystal can be so doped or so heated isn't calculated."], "caution": "Some of these results are doubtful; see the notes after them.", "structure": {"cell": {"a": 6.215, "c": 12.415}, "sites": [["Zr", "8d", 0.2473, 0.25, 0.125], ["Ni", "4a", 0, 0, 0], ["Ru", "4b", 0, 0, 0.5], ["Sb", "8d", 0.7535, 0.25, 0.125]], "relaxed_in": "r²SCAN", "starting_structure": "a calculated one from the Open Quantum Materials Database"}, "values": {"net_doping_per_cm3": [1e+18, 1e+19, 1e+20, 1e+21], "seebeck_coefficient_microvolt_per_K": {"300 K": [-520, -323, -145, -40], "600 K": [-565, -416, -226, -76], "900 K": [-157, -374, -274, -106]}, "seebeck_coefficient_with_scattering_by_density_of_states_microvolt_per_K": {"300 K": [-471, -276, -105, -19], "600 K": [-503, -364, -177, -44], "900 K": [-213, -347, -223, -66]}, "seebeck_coefficient_by_axis_microvolt_per_K": {"a": {"300 K": [-522, -326, -147, -42], "600 K": [-573, -418, -228, -79], "900 K": [-188, -386, -277, -108]}, "c": {"300 K": [-511, -315, -139, -31], "600 K": [-531, -406, -217, -65], "900 K": [-40, -326, -262, -95]}}, "conductivity_over_relaxation_time_1e18_per_ohm_m_s": {"300 K": [0.035, 0.35, 3.4, 29], "600 K": [0.035, 0.33, 3.2, 28], "900 K": [0.21, 0.38, 3.0, 27]}, "conductivity_over_relaxation_time_by_axis_1e18_per_ohm_m_s": {"a": {"300 K": [0.042, 0.42, 4.1, 36], "600 K": [0.043, 0.4, 3.9, 35], "900 K": [0.25, 0.46, 3.8, 34]}, "c": {"300 K": [0.021, 0.21, 1.9, 15], "600 K": [0.02, 0.19, 1.8, 14], "900 K": [0.13, 0.21, 1.6, 13]}}, "undoped_seebeck_coefficient_microvolt_per_K": {"300 K": 3, "600 K": -78, "900 K": -103}, "undoped_seebeck_coefficient_with_scattering_by_density_of_states_microvolt_per_K": {"300 K": 474, "600 K": -3, "900 K": -174}, "undoped_seebeck_coefficient_by_axis_microvolt_per_K": {"a": {"300 K": -122, "600 K": -133, "900 K": -136}, "c": {"300 K": 329, "600 K": 96, "900 K": 19}}, "undoped_conductivity_over_relaxation_time_1e18_per_ohm_m_s": {"300 K": 8.3e-06, "600 K": 0.012, "900 K": 0.2}, "undoped_conductivity_over_relaxation_time_by_axis_1e18_per_ohm_m_s": {"a": {"300 K": 9e-06, "600 K": 0.014, "900 K": 0.24}, "c": {"300 K": 6.9e-06, "600 K": 0.0086, "900 K": 0.13}}, "undoped_carriers_of_each_sign_per_cm3": {"300 K": 110000000000000.0, "600 K": 2.1e+17, "900 K": 4.1e+18}, "fermi_level_above_the_conduction_band_bottom_eV": {"300 K": [-0.09, -0.03, 0.05, 0.26], "600 K": [-0.24, -0.12, 0.01, 0.25], "900 K": [-0.29, -0.22, -0.04, 0.23]}, "conductivity_mass_in_electron_masses": {"300 K": [0.8, 0.8, 0.84, 0.97], "600 K": [0.86, 0.86, 0.88, 1.0], "900 K": [0.91, 0.91, 0.93, 1.0]}, "seebeck_mass_in_electron_masses": {"300 K": [1.2, 1.2, 1.3, 1.3], "600 K": [1.3, 1.3, 1.3, 1.3], "900 K": [1.3, 1.3, 1.3, 1.3]}, "highest_power_factor_over_relaxation_time_1e10_W_per_m_K2_s": {"300 K": 7.2, "600 K": 20, "900 K": 33}, "doping_at_that_power_factor_per_cm3": {"300 K": 1e+20, "600 K": 3e+20, "900 K": 5e+20}, "seebeck_coefficient_at_that_power_factor_microvolt_per_K": {"300 K": -128, "600 K": -137, "900 K": -149}, "gap_of_these_bands_eV": 0.63}, "ground_state": {"method": "r²SCAN", "program": "dft", "energy_above_hull_meV_per_atom": 0, "magnetic_order": "none"}, "notes_on_the_results": {"notes": ["The undoped crystal's own electrons and holes change the coefficient by 10 μV/K or more up to 10¹⁸ per cm³ at 600 K and up to 10¹⁹ at 900 K, and the second set's often at heavier doping and lower temperature too. Those values hang on the gap, and on giving electrons and holes the same relaxation time. HSE06 gives these bands a gap of 0.83 eV.", "The bands have a gap of 0.63 eV, against a gap of 0.63 eV without spin–orbit coupling.", "Within 0.3 eV of their bottom, the conduction bands have minima at a point near k = (0, 0, 0.75) (2 valleys). Here k is in the reciprocal axes of the conventional cell. Valleys with a barrier of under 15 meV between them count as one. Where two bands cross, the interpolation can make the crossing look like a valley.", "The sums count the calculated bands' states within 1.2 eV of the band edges, with BoltzTraP2's limit on the Fermi function's argument (fd._FD_XMAX) set to 60. For the second set, our script finds the mean squared velocity at each energy in bins of 0.005 meV, on up to eight randomly shifted k-meshes.", "BoltzTraP2 interpolated the bands from 141 k-points that symmetry leaves distinct, and misses further points near the edges by about 2 meV. As a check, the sums were repeated with those further points in the interpolation, with other random shifts. That changes the given tables of Seebeck coefficients and conductivities by 10% or less, with a coefficient's size taken as at least 86 μV/K and at most 500.", "The remaining notes are on the crystal's structure and ground state.", "Without spin–orbit coupling, a narrow gap in r²SCAN of a compound of Sb, Te, Hg or Tl can be too wide as well as too narrow."]}, "run_times": {"this_property": ["r²SCAN+SOC single point with band energies, 3 runs (12 atoms, 75 k-points): from 28 s (bands at 22 k-points) to 1.7 min (bands at 96 k-points) on 16 vCPUs (Intel Xeon), summing to 3.1 min.", "BoltzTraP2, band interpolation and Boltzmann transport, 2 runs (12 atoms, 28 bands): 30 s (141 irreducible k-points) and 33 s (173 irreducible k-points) on 4 vCPUs (AMD EPYC).", "BoltzTraP2, band interpolation and search for valleys (12 atoms, 28 bands, 141 irreducible k-points): 2 s on 4 vCPUs (AMD EPYC).", "Together these used 53 vCPU-minutes."]}}